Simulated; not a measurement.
{"formula": "LiBaScSe3", "space_group": "Cmcm", "property": "relaxed structure and formation energy", "method": {"name": "r²SCAN", "program": "dft", "known_error": "On compounds other than oxides and halides in our tests, it missed measured formation enthalpies by 0.06 eV per atom and volumes by 1.6% on average. Its competing phases and elements may have used any of our builds. Put on one zero, their energies agreed within 0.13 meV per atom in nine of ten, but about one magnetic run in fifty ended in another state."}, "notes": ["A learned potential took the relaxation's first steps, and DFT finished it. No distortion of lower symmetry was looked for, except any that an order of spins or orbitals brings, so the crystal may be unstable against one.", "The hull is built from a list of measured and predicted phases of these elements, in the same method. Most of those were relaxed by a learned potential and then loosely by DFT, which in a few left the potential's cell as it was.", "In our tests the cohesive energies of 22 transition metals missed by 0.4 eV per atom on average, and a compound carries its elements' errors in proportion.", "A label such as Se1 counts that element's sites, in the structure's order.", "Our list of phases has no other structure of this formula, so none was compared.", "The gap in r²SCAN is typically 20 to 30% too narrow, by our tests."], "structure": {"cell": {"a": 4.136, "b": 13.9, "c": 10.281}, "sites": [["Li", "4c", 0, 0.4707, 0.25], ["Ba", "4c", 0, 0.7463, 0.25], ["Sc", "4a", 0, 0, 0], ["Se", "4c", 0, 0.0649, 0.25], ["Se", "8f", 0, 0.3717, 0.0511]], "relaxed_in": "r²SCAN", "before_relaxation": {"source": "a calculated one from the Open Quantum Materials Database", "space_group": "Cmcm", "cell": {"a": 4.156, "b": 13.942, "c": 10.298}, "sites": [["Li", "4c", 0, 0.4714, 0.25], ["Ba", "4c", 0, 0.7471, 0.25], ["Sc", "4a", 0, 0, 0], ["Se", "4c", 0, 0.0658, 0.25], ["Se", "8f", 0, 0.3716, 0.0506]]}}, "values": {"formation_energy_eV_per_atom": -2.009, "energy_above_hull_meV_per_atom": 7, "cohesive_energy_eV_per_atom": 4.55, "band_gap_eV": 1.49, "gap_is_direct": false, "least_direct_gap_eV": 1.72, "density_g_per_cm3": 4.79, "volume_Å3_per_atom": 24.63, "magnetic_order": "none", "dimensions_of_bonding": 3, "is_polar": false, "nearest_neighbours_Å": {"Li–Se": 2.45, "Sc–Se": 2.72, "Ba–Se": 3.26}, "neighbours": {"Li": "4 Se (2 at 2.45 and 2 at 2.46 Å) [LiSe₄ tetrahedron, angles 107 to 115°]", "Ba": "8 Se (2 at 3.26, 4 at 3.39 and 2 at 3.50 Å)", "Sc": "6 Se (2 at 2.72 and 4 at 2.78 Å) [ScSe₆ octahedron, angles 84 to 96°]", "Se1": "2 Li at 2.45 Å (115° apart), 2 Sc at 2.72 Å and 2 Ba at 3.26 Å", "Se2": "1 Li at 2.46 Å, 2 Sc at 2.78 Å and 3 Ba (2 at 3.39 and 1 at 3.50 Å)"}, "shortest_distances_of_other_pairs_Å": {"Li–Sc": 3.32, "Li–Ba": 3.74}, "lowest_mixture_of_other_formulas": [{"formula": "LiScSe2", "space_group": "R-3m", "share_of_atoms": 0.667, "formation_energy_eV_per_atom": -1.831, "structure_is_by_analogy": true}, {"formula": "BaSe", "space_group": "Fm-3m", "share_of_atoms": 0.333, "formation_energy_eV_per_atom": -2.389, "structure_is_from": "the Materials Project"}], "energy_above_that_mixture_meV_per_atom": 7}, "notes_on_the_results": {"notes": ["Through its 4 Se, Li shares edges with 3 Ba and 4 Sc, and corners with 2 Li (Li–Se–Li 115°) and 4 Ba. Through its 8 Se, Ba shares faces with 2 Ba, edges with 3 Li, 4 Ba and 6 Sc, and corners with 4 Li and 4 Sc. Through its 6 Se, Sc shares edges with 4 Li, 6 Ba and 2 Sc, and corners with 4 Ba and 2 Sc (Sc–Se–Sc 141°).", "The formation energy is relative to bcc Li, bcc Ba, hcp Sc (ferromagnetic in r²SCAN, unlike the real metal; the moments lower that metal by about 40 meV per Sc atom) and trigonal Se.", "The relaxed crystal is itself among the listed phases, one from OQMD.", "No moments survive from a start with parallel spins.", "The band gap is indirect, from Γ to the zone-boundary point k = (0, 1, 0). The least direct gap lies at the zone-boundary point k = (0, 1, 0). Here k is in the reciprocal axes of the conventional cell."]}, "run_times": {"relaxation_and_ground_state": ["The learned potential PET-MAD, first guess at the structure, which DFT may not use (12 atoms): 13 s on 4 vCPUs (AMD EPYC).", "r²SCAN single point, 2 runs (12 atoms): 24 s (48 k-points, spin-polarised) and 31 s (144 k-points) on 4 vCPUs (Intel Xeon).", "r²SCAN relaxation (12 atoms, 48 k-points, 4 steps): 28 s on 4 vCPUs (Intel Xeon).", "r²SCAN single point with band energies, 2 runs (12 atoms, 48 k-points): 20 s (bands at 13 k-points) and 27 s (bands at 52 k-points) on 4 vCPUs (Intel Xeon).", "Together these used 9.5 vCPU-minutes."]}}